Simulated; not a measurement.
{"formula": "KNa2FeH6", "space_group": "P-1", "property": "magnetic ground state among collinear orders", "method": {"name": "r²SCAN", "program": "dft", "known_error": "On insulators without a U in our tests, it told rightly whether a magnet has a net moment or is an antiferromagnet in 124 of 135, missed measured ordered moments by 0.4 μB on average, and gave an order to 9 of 22 that really have none. Its competing phases and elements may have used any of our builds. Put on one zero, their energies agreed within 0.13 meV per atom in nine of ten, but about one magnetic run in fifty ended in another state."}, "notes": ["The moments are spins alone, and a site's is that within a sphere whose radius is about 0.4 of its atom's shortest bond.", "r²SCAN puts the magnetic metals Cr, Fe and Co too low in energy beside many of their compounds, so this crystal's energy above the hull may be too high."], "caution": "Some of these results are doubtful; see the notes after them.", "structure": {"cell": {"a": 5.309, "b": 5.399, "c": 5.521, "alpha": 63.2, "beta": 63.16, "gamma": 62.08}, "sites": [["K", "1a", 0, 0, 0], ["Na", "2i", 0.264, 0.263, 0.2785], ["Fe", "1h", 0.5, 0.5, 0.5], ["H", "2i", 0.2058, 0.4136, 0.644], ["H", "2i", 0.3296, 0.8033, 0.5707], ["H", "2i", 0.4606, 0.6429, 0.1897]], "relaxed_in": "r²SCAN", "starting_structure": "a calculated one from the Alexandria database"}, "values": {"magnetic_order": "antiferromagnetic", "kind_of_order_is_decided_in_this_method": true, "net_moment_μB_per_formula_unit": 0.0, "site_moments_μB": {"Fe": [0.86, -0.86]}, "list_of_orders_from_another_structure_or_filling": [{"order": "the ground state's order (spins opposed in 1/3 of the Fe–Fe pairs at 5.40 Å)", "energy_meV_per_magnetic_atom": -293}, {"order": "spins opposed in 2/3 of the Fe–Fe pairs at 5.40 Å", "energy_meV_per_magnetic_atom": -293}, {"order": "parallel spins", "energy_meV_per_magnetic_atom": 0}, {"order": "spins opposed in all of the Fe–Fe pairs at 5.40 Å", "energy_meV_per_magnetic_atom": 14.0}]}, "ground_state": {"method": "r²SCAN", "program": "dft", "energy_above_hull_meV_per_atom": 60}, "notes_on_the_results": {"notes": ["By their coarse meshes of k-points, the list's energies can be several meV off.", "The crystal's relaxation began in space group R-3 with 10 atoms in the primitive cell, and didn't keep that symmetry.", "Spins are parallel out to 5.40 Å, and opposed in half of the Fe–Fe pairs at 5.52 Å and in all at 5.67 Å. The spins form alternating (001) layers, 4.7 Å apart.", "This is the lowest state found from nine collinear starts. The list's distances and energies, per Fe, are from rougher runs with fewer k-points, on the structure to which parallel spins first relaxed. With the two compared states relaxed and with the full k-points, this state lies 1.2 meV per Fe below parallel spins. The list leaves out the state without moments, which lies at +505. In the list, the states at 0 and +14.0 are metals.", "Parallel spins gain 325 meV per Fe by a distortion that changes the crystal's symmetry, to which an opposed order led, and the comparison allows for that.", "The list is from before parallel spins gained 325 meV per Fe, so its differences hold much of that gain, and aren't couplings of the spins.", "Without a U, the gap in r²SCAN of a compound with moments on an open d shell can be several times too narrow."]}}